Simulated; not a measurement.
{"formula": "SrO", "space_group": "Fm-3m", "property": "relaxed structure and formation energy", "method": {"name": "r²SCAN", "program": "dft", "known_error": "On oxides and halides in our tests, it missed measured formation enthalpies by 0.07 eV per atom and volumes by 1% on average. Its competing phases and elements may have used one too. Put on one zero, their energies agreed within 0.13 meV per atom in nine of ten, but about one magnetic run in fifty ended in another state."}, "notes": ["A learned potential took the relaxation's first steps, and DFT finished it. No distortion of lower symmetry was looked for, except any that an order of spins or orbitals brings, so the crystal may be unstable against one.", "The hull is built from a list of measured and predicted phases of these elements, in the same method. Most of those were relaxed by a learned potential and then loosely by DFT, which in a few left the potential's cell as it was.", "The formation energy is relative to fcc Sr (ferromagnetic in r²SCAN, unlike the real metal; the moments lower that metal by about 8 meV per Sr atom) and O₂ molecules.", "The gap in r²SCAN is typically 20 to 30% too narrow, by our tests."], "structure": {"cell": {"a": 5.16}, "sites": [["Sr", "4a", 0, 0, 0], ["O", "4b", 0.5, 0.5, 0.5]], "relaxed_in": "r²SCAN", "before_relaxation": {"source": "a measured one from the Crystallography Open Database", "space_group": "Fm-3m", "cell": {"a": 5.143}, "sites": [["Sr", "4a", 0, 0, 0], ["O", "4b", 0.5, 0.5, 0.5]]}}, "values": {"formation_energy_eV_per_atom": -2.976, "energy_above_hull_meV_per_atom": 0, "cohesive_energy_eV_per_atom": 5.29, "band_gap_eV": 3.8, "gap_is_direct": false, "least_direct_gap_eV": 3.88, "density_g_per_cm3": 5.01, "volume_Å3_per_atom": 17.17, "magnetic_order": "none", "dimensions_of_bonding": 3, "is_polar": false, "nearest_neighbours_Å": {"Sr–O": 2.58}, "neighbours": {"Sr": "6 O at 2.58 Å [SrO₆ octahedron]", "O": "6 Sr at 2.58 Å"}, "shortest_distances_of_other_pairs_Å": {"Sr–Sr": 3.65}, "lowest_mixture_of_other_formulas": [{"formula": "Sr3O2(O2)", "space_group": "Pnma", "share_of_atoms": 0.875, "formation_energy_eV_per_atom": -2.452, "structure_is_by_analogy": true}, {"formula": "Sr", "share_of_atoms": 0.125}], "energy_above_that_mixture_meV_per_atom": -830}, "measured": ["Measured at 298 K: a = 5.161 Å (Verbraeken et al., Journal of Materials Chemistry, 2009; COD 7200689). The relaxed volume is 0.1% smaller.", "The calculation began from the structure of COD 7102430 (Hayward, Chemical Communications, 2004, doi:10.1039/b312792c).", "The measured enthalpy of formation is −3.068 eV per atom, at room temperature, taken here to be of the form with space group Fm-3m (quoted by Friedrich et al., arXiv:1811.08952, 2018).", "The measured cohesive energy is 5.18 eV per atom, with the zero-point motion left in, extrapolated to 0 K, from enthalpies of formation and atomisation (assessed by Santana et al., arXiv:1608.06321, 2016).", "The measured least direct gap is 5.79 eV, at X, at an unstated temperature, by optical measurements, on a single crystal (quoted by Cappellini et al., arXiv:cond-mat/0003275, 2000).", "The measured bulk modulus is 91.2 GPa (quoted by Toher et al., arXiv:1611.05714, 2016).", "The measured isotropic shear modulus is 58.7 GPa (quoted by Toher et al., arXiv:1611.05714, 2016).", "The measured isotropic Poisson's ratio is 0.235 (quoted by Toher et al., arXiv:1611.05714, 2016).", "The measured melting point is 2804 K (quoted by Seko et al., arXiv:1310.1546, 2013).", "The measured heat capacity is 22.7 J/(K·mol of atoms), at 300 K (quoted by Nath et al., arXiv:1603.06924, 2016).", "The measured standard entropy is 27.75 J/(K·mol of atoms), at 298 K (assessed by Robie and Hemingway, U.S. Geological Survey Bulletin 2131, 1995).", "The measured linear thermal expansion is 13.7 × 10⁻⁶/K, at room temperature (quoted by Schick et al., arXiv:1701.03966, 2017).", "The measured thermal conductivity of the lattice is 12 W/(m K), at 300 K (quoted by Toher et al., arXiv:1407.7789, 2014).", "The measured highest zone-centre phonon that isn't an LO mode is 224 cm⁻¹ (quoted by Rakesh Roshan et al., arXiv:2110.13857, 2021).", "The measured static permittivity is 13.3, at 273 K, by dielectric measurement at 2 MHz (quoted by Young and Frederikse, Journal of Physical and Chemical Reference Data, 1973).", "The measured electronic permittivity is 3.46 (quoted on the web site homepages.ucl.ac.uk).", "The measured refractive index is 1.869, for light of 600 nm (quoted by Solovev et al., arXiv:2609.17290, 2026).", "The measured isotropic chemical shift of its O atoms is 390 ppm, relative to liquid water (quoted by de Wijs et al., arXiv:1609.03770, 2016).", "The measured isotropic chemical shift of its Sr atoms is 340.8 ppm, relative to aqueous SrCl₂, by strontium-87 NMR (Faucher, thesis, 2016).", "The measured elastic constant C₁₂ is 45 GPa, on a single crystal (quoted by Varshney et al., Journal of Theoretical and Applied Physics, 2016).", "The measured elastic constant C₄₄ is 56 GPa, on a single crystal (quoted by Rakesh Roshan et al., arXiv:2110.13857, 2021).", "A measured enthalpy of formation is usually for about 298 K, and from the elements in their standard states. It includes zero-point motion and the heat that the compound and its elements take up from 0 K, which a calculated formation energy leaves out.", "A measured cohesive energy includes spin–orbit coupling, which usually lowers it, and which matters only with heavier elements. Zero-point motion, which a calculated one leaves out, lowers it too, unless that has been taken out.", "Measured: band gap 5.8 eV.", "Measured: band gap 5.7 eV.", "Measured: band gap 6.0 eV (NaCl type, approximate).", "Measured: cohesive energy 5.2008 eV per atom (cubic, 0 K).", "Measured: cohesive energy 240.9 kcal/mol (experimental atomization energy per formula unit).", "Measured: cohesive energy 247 kcal/mol, or 5.36 eV per atom (298 K).", "Measured: density 5.04 g/cm³.", "Measured: density 4.99 g/cm³ (rock salt, 300 K, X-ray density).", "Measured: density 5.1 g/cm³ (rock-salt).", "Measured: formation enthalpy -589.1 kJ/mol (298 K).", "Measured: formation enthalpy -141.1 kcal/mol, or -3.059 eV/atom (NaCl type).", "Measured: smallest direct gap 5.79 eV (NaCl structure, 2 K, at X).", "Measured: smallest direct gap 5.79 eV (NaCl type, single crystal, 2 K, direct gap at X point).", "Measured: volume 17.19 Å³/atom (298 K, diffraction).", "Measured: volume 17.18 Å³/atom (diffraction)."], "notes_on_the_results": {"notes": ["Through its 6 O, Sr shares edges with 12 Sr, and corners with 6 Sr (Sr–O–Sr 180°).", "Learned potentials relaxed some other structures of this formula and put them higher, and DFT didn't calculate them, so one may still be lower. The nearest are in space groups Cmcm and P6_3/mmc, and are estimated to lie about 35 and 80 meV per atom higher.", "The relaxed crystal is itself among the listed phases, one from the Materials Project, and the Materials Project or the COD lists a sample in its space group.", "No moments survive from a start with parallel spins.", "The band gap is indirect, from Γ to X. The least direct gap lies at X."]}, "run_times": {"relaxation_and_ground_state": ["r²SCAN single point, 2 runs (2 atoms): 5 s (7×7×7 k-mesh, spin-polarised) and 8 s (10×10×10 k-mesh) on 4 vCPUs (Intel Xeon).", "r²SCAN relaxation (2 atoms, 7×7×7 k-mesh, 4 steps): 5 s on 4 vCPUs (AMD EPYC).", "r²SCAN single point with band energies, 3 runs (2 atoms, 7×7×7 k-mesh): from 4 s (bands at 68 k-points) to 9 s (bands at 6 k-points) on 4 vCPUs (Intel Xeon), summing to 21 s.", "Together these used 2.6 vCPU-minutes."]}}